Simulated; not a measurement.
{"title": "A matched pair for the selective deposition of SiO₂: SiH₃(NiPr₂), with BuSH as the inhibitor, on Cu(111) and on SiOCH", "precursor": "SiH₃(NiPr₂) [(diisopropylamino)silane]", "inhibitor": "BuSH [butanethiol]", "co-reactant": "H₂O [water]", "series": ["Selective deposition: each precursor, after BuSH [butanethiol], on two surfaces. The first is bare Cu(111), and the second is methylated amorphous SiO₂ (a model of SiOCH), with 2.8 Si–CH₃ and 1.4 OH per nm²"], "method": "Plane-wave PAW DFT, on periodic slabs. Learned potentials quenched any glass and proposed the poses and paths, and r²SCAN+rVV10 refined the lowest, so it gives the structures, bond lengths and charges. The other functionals' energies are single points on those structures, with hybrids only where the slab has a gap. A lower pose or path may exist, and only a few sorts of first reaction were searched. On a layer those were up to three sorts at what is left of the surface, and one attack on the inhibitor.", "known_errors": "Such calculations failed our test of whether they predict a measured selectivity. A kinetic rule, which we fixed beforehand, turned their energies into a call of growth on one surface, on the other, or with no selectivity. It was right for 22 of 50 published cases (44%), where always saying “no selectivity” is right for 25. Of the 25 selective cases it got 6 and had 3 backwards, and it called 9 of the other 25 selective. Where all the functionals agreed it was right for 19 of 38. On 24 further cases it got 11, as does that same guess. This tests the slabs, the energies and that rule together, and says nothing of any one energy's accuracy. The simpler comparisons of rates that are given here weren't tested themselves, and neither they nor the methods' agreement should be read as a forecast of whether or where a film grows. Each surface is one small, ideal patch, which is taken to stay as it is. A rate is that of the most reactive site that was found, however scarce, so a face with few such sites can seem as reactive as one with many. Steps, grain boundaries, dirt, later reactions, the precursor's decomposition in the gas and the growth of nuclei are left out, so a ratio of first steps' rates isn't a film's selectivity. This method's transition states missed our check against measurements: r²SCAN+rVV10 put 18 of 19, mostly of small molecules on silicon and metals, lower against the gas than experiments do, and was off by 0.38 eV on average (76% of their mean size, or 3.7 decades in a rate at 250 °C), and rev-vdW-DF2 by 0.30 eV (59%). A second check judged r²SCAN+rVV10's mean errors by pass marks that we fixed beforehand. Its measurements are mostly of small molecules, and its desorptions mostly of weakly bound ones, near 200 K. The 55 free-energy barriers to desorption from metals were 22% off, mostly too high, which passes, but is no better than guessing one value for all (rev-vdW-DF2 was 30% off, mostly too low, and misses). Without Au and Ag r²SCAN+rVV10's error is 32%, which would miss. The 31 on bare oxides and graphite were 18% off, which passes (rev-vdW-DF2 was 29% off, and misses). The 20 prefactors of desorption were 1.5 decades off, mostly too high, which only just passes, but is no better than guessing one value for all. The 16 free-energy barriers to a first reaction on metals were 26% off, mostly too low, which misses (rev-vdW-DF2 was 26% off, mostly too low, and misses). The 14 free-energy barriers to a layer's decomposition on metals were 51% off, mostly too high, which misses, and is no better than guessing one value for all (rev-vdW-DF2 was 50% off, and misses). The worst was four times too high, in a perfect layer that left its fragments no free site, and 3 more layers gave no value. The 10 chances that a precursor reacts at a collision were 4.2 decades off, too high in 8, which misses, and is no better than guessing one value for all (rev-vdW-DF2 was 4.0 decades off, too high in 8, and misses). About half of those references are our estimates from the dose that saturates a face, whereas the calculation is for its best site. The 12 chances that H₂ or CH₄ reacts at a collision with a metal were 1.6 decades off, too high in 12, which passes (rev-vdW-DF2 was 1.0 decades off, too high in 10, and passes). The 43 full layers' densities were 27% off, which misses. On metals the outcome was right for 42 of 43 molecules that react on heating, and 18 of 27 that leave whole, which misses. Another 5 of its slowest cases hadn't ended. No rate was checked for a precursor of Mo, Ru or Hf, on a native oxide, or for any precursor on a layer. The SiOCH slab may not be in its lowest form. ", "definitions": "Energies are electronic ones, in eV, with no zero-point term. A binding energy, a top and a reaction energy count from the surface and the molecule apart, and are negative where they lie lower. A reaction's top is its highest saddle, or what stands in for one, and its products may lie higher still. Its barrier is that top above the whole molecule's bound state, as it's given. No barrier was searched between that state and the gas or a path's start, so the desorption barrier is taken as the binding's size. A reaction's values are those of the site where its path was followed, and its product may lie lower at another. A table of the fastest reaction's rates takes each method's own fastest at each temperature. But on a layer each reaction's way in from the gas was followed too, and gives the top where it's the harder step. A layer's loss counts from the intact layer, with any co-reactant apart. It's that of one of the better-held molecules, so a weaker one may go sooner, and the last ones later. A method that has no value for it is given r²SCAN+rVV10's in the fates. Those and the uptakes are a freshly dosed layer's, before any co-reactant. A star marks what is bound to the surface, and ·H a molecule or ligand that has taken up a hydrogen.", "rates": {"about": "Rates are by transition-state theory, from each named method's energies on r²SCAN+rVV10's structures, with a value for each temperature. The spread is the range of the methods' logarithms. rev-vdW-DF2 and optB88-vdW are close kin, so their agreement shows little. Gases are ideal, with their translation, rigid rotation, symmetry number and spin. Calculated vibrations are r²SCAN+rVV10's harmonic ones, of the whole molecule and of the surface's light atoms that it engages. A small imaginary one counts as real, and any under 50 cm⁻¹ is raised to that. Vibrations from the clean face are r²SCAN+rVV10's harmonic ones for the same sort of state without the inhibitor, so they leave out any entropy that crowding takes. Estimated vibrations come from a rule of ours, which turns a gas's rigid motions into soft vibrations and is fitted to calculated ones, so their prefactors are only typical ones. On 919 calculated states, most of them outside that fit, it misses the free energy's thermal part by 12% on average (about 13-fold in a rate at 280 °C), and by far more with bulky ligands, so it's shifted to match a like calculated state where there is one. Every site is taken to cover 0.2 nm², to match the calculated one, to ignore its neighbours and to trap each molecule that strikes it while it's empty. Desorption follows from that by detailed balance. “At once” marks a constant over kT/h, about 10¹³ s⁻¹, where this theory fails and no spread is given. A reaction's rate is how fast an unreacted site is converted for good, if that were its only reaction. A product can fall back until its by-product leaves, or until a further step uses it up, which is assumed to take a second. Only the time that a site spends unreacted is counted, so a rate can exceed that step's. A reaction with no barrier, whose product lies below the bound molecule, is taken straight from the gas, with no wait as that molecule, so its rate is an upper limit. A layer's group that leaves as a molecule counts as lost only once it's in the gas. An H atom that splits off an arriving molecule on a metal is assumed not to return. The rate includes the wait for a molecule, so it can't exceed the collisions, and methods that all reach that limit may still differ on the barrier. Tunnelling, other conformers and a weakly bound molecule's free gliding are left out, so the spread isn't the whole error. These are single steps on an ideal face, and not rates of growth.", "celsius": [150, 250, 350], "pressures_Pa": {"precursor": 10, "inhibitor": 100, "co-reactant": 100}}, "surfaces": {"Cu(111)": {"is": "bare Cu(111)", "work_function_eV": {"r²SCAN+rVV10": 4.93}}, "SiOCH": {"is": "methylated amorphous SiO₂ (a model of SiOCH), with 2.8 Si–CH₃ and 1.4 OH per nm²", "note": "This is one patch of 1.5 nm² of one glass, whose sites differ from each other and from other patches'. It has strained small rings, and hollows about 5 Å deep. Its methyls are all on top, where a real low-k film also has them inside, and often pores.", "slab's_band_edges_from_the_vacuum_eV": {"r²SCAN+rVV10": {"highest_filled": -7.73, "lowest_empty": -1.43}, "HSE06-D3(BJ)": {"highest_filled": -8.57, "lowest_empty": -1.24}}}}, "precursor_on_the_clean_surfaces": {"Cu(111)": {"cell": "0.88 nm², 64 atoms before the gas, 4×4 k-points and 510 eV", "whole_molecule": {"held_by": "2 bonds between its Si and the face's Cu and 2 bonds between its H and the face's Cu", "shortest_distances_Å": {"its Si to the face's Cu": 2.34, "its H to the face's Cu": 1.61}, "its_most_stretched_bond": "Si–H, by 13%", "bader_charge_of_the_bound_molecule_e": -0.08, "binding_energy_eV": {"r²SCAN+rVV10": -1.24, "rev-vdW-DF2": -0.74, "optB88-vdW": -0.71, "spread": "0.53 eV (43%)"}, "vibrations": "calculated", "desorption": {"log10_prefactor_per_second_at_250_C": 18.7, "log10_rate_constant_per_second": {"r²SCAN+rVV10": [4.0, 6.8, 8.7], "rev-vdW-DF2": [10.0, 11.7, 12.8], "optB88-vdW": [10.2, 11.9, 13.0], "spread": [6.2, 5.1, 4.3]}}}, "fastest_reaction_by_r²SCAN+rVV10_at_250_C": {"equation": "SiH₃(NiPr₂) → SiH₂(NiPr₂)* + H*", "doubts": ["Some of these results are doubtful; see the notes after them."], "sort": "scission of its Si–H bond", "bader_charge_of_the_gas's_atoms_at_its_end_e": -0.22, "reaction_energy_eV": {"r²SCAN+rVV10": -1.7, "rev-vdW-DF2": -1.19, "optB88-vdW": -1.14, "spread": "0.56 eV (33%)"}, "vibrations": "calculated", "notes_on_the_results": {"doubts": ["No barrier was found on the path to its product. By r²SCAN+rVV10 at 250 °C its H could return within a second, so its rate holds only if that H is carried off.", "Its reaction energy is that of a lower form of the product, to which no way was calculated."]}}, "other_reactions": [{"equation": "SiH₃(NiPr₂) → C₆H₁₆NSi* + H*, by C–H scission", "r²SCAN+rVV10": {"reaction_energy_eV": -0.37}}]}, "SiOCH": {"cell": "1.45 nm², 109 atoms before the gas, 1×1 k-points and 540 eV", "whole_molecule": {"held_by": "1 hydrogen bond between its N and the face's H", "shortest_distances_Å": {"its N to the face's H": 1.81}, "bader_charge_of_the_bound_molecule_e": 0.07, "binding_energy_eV": {"r²SCAN+rVV10": -0.77, "rev-vdW-DF2": -0.69, "optB88-vdW": -0.95, "HSE06-D3(BJ)": -0.8, "ωB97M-V": -0.8, "spread": "0.26 eV (34%)"}, "vibrations": "calculated", "desorption": {"log10_prefactor_per_second_at_250_C": 18.7, "log10_rate_constant_per_second": {"r²SCAN+rVV10": [10.8, 12.4, "at once"], "rev-vdW-DF2": [11.7, "at once", "at once"], "optB88-vdW": [8.6, 10.5, 11.8], "HSE06-D3(BJ)": [10.4, 12.0, 13.1], "ωB97M-V": [10.4, 12.0, 13.1], "spread": [3.1, null, null]}}}, "fastest_reaction_by_r²SCAN+rVV10_at_250_C": {"equation": "O–H* + SiH₃(NiPr₂) → O–SiH₃* + HNiPr₂", "sort": "exchange of its NiPr₂ with the face's O–H", "lengths_at_its_top_Å": {"O–H, parting": 1.53, "H–N, forming": 1.07, "Si–O, forming": 2.44}, "reaction_energy_with_the_by_product_in_the_gas_eV": {"r²SCAN+rVV10": -0.83, "rev-vdW-DF2": -0.78, "optB88-vdW": -0.85, "HSE06-D3(BJ)": -0.86, "ωB97M-V": -0.83, "spread": "0.08 eV (10%)"}, "desorption_barrier_of_the_by_product_eV": {"r²SCAN+rVV10": 0.4, "rev-vdW-DF2": 0.36, "optB88-vdW": 0.58, "HSE06-D3(BJ)": 0.46, "ωB97M-V": 0.47, "spread": "0.22 eV (55%)"}, "vibrations": "calculated", "log10_prefactor_per_second_at_250_C": 11.8}, "other_reactions": [{"equation": "O–H* + SiH₃(NiPr₂) → O–SiH₂(NiPr₂)* + H₂", "r²SCAN+rVV10": {"reaction_energy_with_the_by_product_in_the_gas_eV": -1.61}}]}}, "inhibitor_on_the_clean_surfaces": {"Cu(111)": {"cell": "0.88 nm², 64 atoms before the gas, 4×4 k-points and 510 eV", "whole_molecule": {"held_by": "1 bond between its S and the face's Cu", "shortest_distances_Å": {"its S to the face's Cu": 2.34}, "bader_charge_of_the_bound_molecule_e": 0.05, "binding_energy_eV": {"r²SCAN+rVV10": -1.14, "rev-vdW-DF2": -0.9, "optB88-vdW": -1.0, "spread": "0.24 eV (21%)"}, "vibrations": "calculated", "desorption": {"log10_prefactor_per_second_at_250_C": 17.3, "log10_rate_constant_per_second": {"r²SCAN+rVV10": [4.6, 7.0, 8.7], "rev-vdW-DF2": [7.4, 9.3, 10.6], "optB88-vdW": [6.3, 8.4, 9.9], "spread": [2.8, 2.3, 1.9]}}}, "fastest_reaction_by_r²SCAN+rVV10_at_250_C": {"equation": "BuSH → SBu* + H*, by S–H scission", "doubts": ["Some of these results are doubtful; see the notes after them."], "sort": "scission of its S–H bond", "lengths_at_its_top_Å": {"S–H, parting": 1.67}, "bader_charge_of_the_gas's_atoms_at_its_end_e": -0.68, "reaction_energy_eV": {"r²SCAN+rVV10": -1.89, "rev-vdW-DF2": -1.42, "optB88-vdW": -1.44, "spread": "0.47 eV (25%)"}, "vibrations": "calculated", "log10_prefactor_per_second_at_250_C": 13.1, "notes_on_the_results": {"doubts": ["Its reaction energy is that of a lower form of the product, to which no way was calculated."]}}, "other_reactions": [{"equation": "BuSH → SH* + C₄H₉*", "doubts": ["Some of these results are doubtful; see the notes after them."], "r²SCAN+rVV10": {"reaction_energy_eV": -1.34}, "notes_on_the_results": {"doubts": ["At 250 °C its product mostly falls back.", "Its reaction energy is that of a lower form of the product, to which no way was calculated."]}}]}, "SiOCH": {"cell": "1.45 nm², 109 atoms before the gas, 1×1 k-points and 540 eV", "whole_molecule": {"held_by": "1 hydrogen bond between its S and the face's H and 1 hydrogen bond between its H and the face's O", "shortest_distances_Å": {"its S to the face's H": 2.22, "its H to the face's O": 2.27}, "bader_charge_of_the_bound_molecule_e": 0.06, "binding_energy_eV": {"r²SCAN+rVV10": -0.76, "rev-vdW-DF2": -0.75, "optB88-vdW": -0.96, "HSE06-D3(BJ)": -0.87, "ωB97M-V": -0.77, "spread": "0.21 eV (28%)"}, "vibrations": "calculated", "desorption": {"log10_prefactor_per_second_at_250_C": 16.9, "log10_rate_constant_per_second": {"r²SCAN+rVV10": [9.3, 10.8, 11.7], "rev-vdW-DF2": [9.4, 10.8, 11.8], "optB88-vdW": [6.8, 8.8, 10.1], "HSE06-D3(BJ)": [7.9, 9.6, 10.8], "ωB97M-V": [9.1, 10.6, 11.6], "spread": [2.6, 2.0, 1.7]}}}, "fastest_reaction_by_r²SCAN+rVV10_at_250_C": {"equation": "OH* + BuSH → SBu* + H₂O", "sort": "condensation of its S–H with the face's O–H group", "lengths_at_its_top_Å": {"S–H, parting": 1.76, "Si–O, parting": 1.8, "H–O, forming": 1.11, "Si–S, forming": 2.4}, "reaction_energy_with_the_by_product_in_the_gas_eV": {"r²SCAN+rVV10": 0.29, "rev-vdW-DF2": 0.25, "optB88-vdW": 0.14, "HSE06-D3(BJ)": 0.13, "ωB97M-V": 0.24, "spread": "0.16 eV (55%)"}, "desorption_barrier_of_the_by_product_eV": {"r²SCAN+rVV10": 0.32, "rev-vdW-DF2": 0.26, "optB88-vdW": 0.31, "HSE06-D3(BJ)": 0.26, "ωB97M-V": 0.28, "spread": "0.06 eV (19%)"}, "vibrations": "calculated and estimated", "log10_prefactor_per_second_at_250_C": 11.5}, "other_reactions": [{"equation": "BuSH → SBu* + H*, by S–H scission, opening one of the face's Si–O bonds", "r²SCAN+rVV10": {"reaction_energy_eV": -0.4}, "notes_on_the_results": {"doubts": ["At 250 °C its product mostly falls back."]}}]}}, "inhibitor_layers": {"Cu(111)": {"form": "a layer of C₄H₉S from BuSH, held by S–Cu bonds (BuSH → C₄H₉S* + ½ H₂)", "molecules_in_the_cell": 9, "molecules_per_nm2": 6.1, "height_Å": 7.9, "bonds_to_the_face": {"S–Cu": {"for_each_molecule": 3.0, "mean_Å": 2.31}}, "share_of_the_face_hidden_from_above": 0.97, "widest_opening_from_above_Å": 0.4, "widest_opening_with_one_missing_Å": 2.2, "energy_of_adding_the_first_eV": {"r²SCAN+rVV10": -1.59, "rev-vdW-DF2": -1.2, "optB88-vdW": -1.23, "spread": "0.39 eV (25%)"}, "loss_by_heat": {"equation": "C₄H₉S* → C₄H₉* + S*", "doubts": ["Some of these results are doubtful; see the notes after them."], "reaction_energy_eV": {"r²SCAN+rVV10": 1.39, "rev-vdW-DF2": 1.29, "optB88-vdW": 1.25, "spread": "0.14 eV (10%)"}, "vibrations": "calculated and estimated", "log10_rate_of_crossing_its_top_per_molecule_per_second": {"r²SCAN+rVV10": [-5.1, -1.6, 0.7], "rev-vdW-DF2": [-3.7, -0.5, 1.7], "optB88-vdW": [-3.4, -0.3, 1.9], "spread": [1.7, 1.3, 1.2]}, "notes_on_the_results": {"doubts": ["By r²SCAN+rVV10 at 250 °C its product mostly falls back, so its rate of crossing is an upper limit on its decomposing by this path.", "In C₄H₉S* → C₄H₉* + S* nothing was followed to the gas. Its products lie where the path ended, which may be far above their lowest places. So the molecule may decompose nearly as fast as it crosses that top."]}}, "loss_by_H₂O": {"equation": "C₄H₉S* + H₂O → BuSH + OH*", "doubts": ["Some of these results are doubtful; see the notes after them."], "reaction_energy_with_the_by_product_in_the_gas_eV": {"r²SCAN+rVV10": 1.75, "rev-vdW-DF2": 1.65, "optB88-vdW": 1.76, "spread": "0.11 eV (6%)"}, "the_same_with_the_product_settled_to_a_lower_form_which_the_rates_do_not_use_eV": {"r²SCAN+rVV10": 1.51, "rev-vdW-DF2": 1.42, "optB88-vdW": 1.52, "spread": "0.10 eV (7%)"}, "vibrations": "calculated", "notes_on_the_results": {"doubts": ["A stretch of its way has no located saddle, and a higher one may lie there.", "This is of H₂O's binding. No bound state of the whole molecule was found."]}}}, "SiOCH": {"no_layer": "No layer was built, since by r²SCAN+rVV10 the whole molecule leaves within a second even at 100 °C, and no reaction that was found would leave a lasting product within an hour at 1 kPa and up to 400 °C."}}, "precursor_on_a_full_layer": {"Cu(111)": {"note": "These take the layer as given, though r²SCAN+rVV10 doesn't show it to stay at 350 °C.", "cell": "1.48 nm², with 234 atoms in the slab and its layer, 2×2 k-points and a cutoff of 510 eV", "whole_molecule": {"held_by": "no bond or hydrogen bond, going by distances", "shortest_distances_Å": {"its Si to an inhibitor's H": 3.04}, "height_of_its_Si_above_the_undisturbed_layer's_highest_heavy_atom_Å": 3.3, "bader_charge_of_the_bound_molecule_e": 0.01, "binding_energy_eV": {"r²SCAN+rVV10": -0.36, "rev-vdW-DF2": -0.35, "optB88-vdW": -0.54, "spread": "0.19 eV (53%)"}, "vibrations": "estimated", "desorption": {"log10_rate_constant_per_second": {"r²SCAN+rVV10": ["at once", "at once", "at once"], "rev-vdW-DF2": ["at once", "at once", "at once"], "optB88-vdW": [12.5, "at once", "at once"]}}}}}, "precursor_on_a_layer_with_one_molecule_missing": {"Cu(111)": {"note": "These take the layer as given, though r²SCAN+rVV10 doesn't show it to stay at 350 °C.", "cell": "1.48 nm², with 220 atoms in the slab and its layer, 2×2 k-points and a cutoff of 510 eV", "whole_molecule": {"held_by": "no bond or hydrogen bond, going by distances", "shortest_distances_Å": {"its H to an inhibitor's H": 2.19}, "height_of_its_Si_above_the_undisturbed_layer's_highest_heavy_atom_Å": 2.9, "bader_charge_of_the_bound_molecule_e": 0.01, "binding_energy_eV": {"r²SCAN+rVV10": -0.54, "rev-vdW-DF2": -0.47, "optB88-vdW": -0.75, "spread": "0.28 eV (52%)"}, "vibrations": "estimated", "desorption": {"log10_rate_constant_per_second": {"r²SCAN+rVV10": [12.6, "at once", "at once"], "rev-vdW-DF2": ["at once", "at once", "at once"], "optB88-vdW": [10.1, 11.6, 12.5]}}}, "fastest_reaction_by_r²SCAN+rVV10_at_250_C": {"equation": "SiH₃(NiPr₂) → SiH₂(NiPr₂)* + H*", "doubts": ["Some of these results are doubtful; see the notes after them."], "sort": "scission of its Si–H bond", "lengths_at_its_top_Å": {"Si–H, parting": 1.93}, "reaction_energy_eV": {"r²SCAN+rVV10": 0.75, "rev-vdW-DF2": 1.41, "optB88-vdW": 1.35, "spread": "0.66 eV (88%)"}, "vibrations": "from the clean face and estimated", "log10_prefactor_per_second_at_250_C": 12.4, "notes_on_the_results": {"doubts": ["By r²SCAN+rVV10 at 250 °C its H could return within a second, so its rate holds only if that H is carried off."]}}, "other_reactions": [{"equation": "SiH₃(NiPr₂) → C₆H₁₆NSi* + H*, by C–H scission, where the product has changes beyond this equation (1 C₆H₁₃N parted from the Si and 1 Si–S bond formed with an inhibitor's S)", "doubts": ["Some of these results are doubtful; see the notes after them."], "r²SCAN+rVV10": {"reaction_energy_eV": 1.3}, "notes_on_the_results": {"doubts": ["Other bonds changed too, or an inhibitor was pushed up, and the energies include that."]}}]}}, "comparison": {"about": "These are calculated steps on ideal slabs, and no forecast of whether or where a film grows, even where the methods agree. A rule that we built on such steps called 22 of 50 published cases of selective deposition rightly (44%), where always saying “no selectivity” gets 25. What follows comes from the same states as the rates above. The precursor's uptake is how often an empty site gains it for at least a second. Where the bound molecule stays that long, every collision is assumed to count, less any that a calculated saddle before that state turns back. Otherwise it's the collisions times the chance of its likeliest reaction that leaves its central atom there. It has a range where a product can fall back or carry that atom off, or where the whole molecule, if it ignored its neighbours, would fill most sites but leaves within a second, as the further step that uses that state up takes a second or no time. Where r²SCAN+rVV10 has a by-product leave within that second, its calculated exit is the further step, and gives no range. By our own criterion the inhibitor stays where a lone molecule takes the layer's form within 100 s at 100 Pa, and then can't return to the gas within a second. A form that loses an H to a metal, or an acidic one to a bare metallic nitride's N or a metal's adsorbed O (whose hop to the metal is assumed), stays instead unless it's over 0.2 eV uphill in free energy, with that H adsorbed or gone as H₂ at 0.1 Pa, and always where we lack the H's energy. The layer is then taken to be complete, unless heat removes one of its molecules, or takes one over the top of a scission on a metal (other than a β hydrogen's), within a second, which may only thin it, and the precursor then has no rate. Nor has it where a form that wouldn't last crosses such a top, or loses one of two fragments other than H, sooner than it returns to the gas. Otherwise, where no form stays the surface is taken to be clean, though a few molecules may still break there, and where only another form does, whose layer wasn't calculated, the precursor has no rate. A layer is full by our own cut-off on what a further molecule gains, and a missing molecule's site is as it was before the inhibitor came. Further bonds, cross-links and reactions of a molecule's leftover ligands are left out, and only a few sorts of loss were searched. A form that has given off a by-product is assumed not to return, though on a hydroxylated oxide it might, by taking a neighbouring OH's proton.", "the_inhibitor's_fate": {"Cu(111)": {"r²SCAN+rVV10": ["stays", "stays", "may decompose"], "rev-vdW-DF2": ["stays", "stays", "may decompose"], "optB88-vdW": ["stays", "stays", "thins or decomposes"]}, "SiOCH": {"r²SCAN+rVV10": ["reacts too slowly to stay", "reacts too slowly to stay", "reacts too slowly to stay"], "rev-vdW-DF2": ["reacts too slowly to stay", "reacts too slowly to stay", "reacts too slowly to stay"], "optB88-vdW": ["reacts too slowly to stay", "reacts too slowly to stay", "reacts too slowly to stay"], "HSE06-D3(BJ)": ["reacts too slowly to stay", "reacts too slowly to stay", "reacts too slowly to stay"], "ωB97M-V": ["reacts too slowly to stay", "reacts too slowly to stay", "reacts too slowly to stay"]}}, "log10_of_the_precursor's_uptake_on_Cu(111)_over_that_on_SiOCH": {"without the inhibitor": {"r²SCAN+rVV10": [3.5, 4.1, 4.6], "rev-vdW-DF2": [3.7, 4.3, 4.7], "optB88-vdW": [0.7, 1.8, 2.6], "spread": [3.0, 2.5, 2.1]}}, "at_250_C": {"the inhibitor": "By r²SCAN+rVV10, on Cu(111) the inhibitor stays, and on SiOCH it reacts too slowly to stay. On Cu(111) heat breaks up a better-held molecule of the layer in very roughly 10^2 s (C₄H₉S* → C₄H₉* + S*, +1.4 eV), though its fragments lie so high, where its path ended, that they would nearly always rejoin. What that leaves can differ from the calculated gap.", "without the inhibitor": "By r²SCAN+rVV10, on Cu(111) the precursor is taken up by reacting (SiH₃(NiPr₂) → SiH₂(NiPr₂)* + H*), at about 10^4 s⁻¹. On Cu(111) DFT didn't search for a barrier on the way to that path's start, so the rate may be too high. On Cu(111) that holds only if the H that it loses doesn't return. On SiOCH the precursor is taken up by reacting (O–H* + SiH₃(NiPr₂) → O–SiH₃* + HNiPr₂), at about 10^0 s⁻¹. Its calculated uptake is at least tenfold faster on Cu(111) by all 3 methods. It's over 1 s⁻¹ on both by all 3 methods."}}, "run_times": {"about": "Measured hours of all the calculations that this pair draws on, most of which other records share. A card is a GPU.", "programs": ["dft", "dft", "PET-MAD-S 1.6.0", "dft-python", "simple-dftd3 1.7"], "r²SCAN+rVV10": {"core_hours": 1311.6}, "rev-vdW-DF2": {"core_hours": 205.35}, "optB88-vdW": {"core_hours": 210.15}, "HSE06-D3(BJ)": {"core_hours": 8.75, "card_hours": 0.04}, "ωB97M-V": {"core_hours": 33.65, "card_hours": 0.07}, "searches, and other runs": {"core_hours": 850.16, "card_hours": 0.21}}}